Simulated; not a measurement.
{"material": "amorphous Si₈₂P₁₃Al₅ oxide", "family": "silicate glasses and oxynitrides", "design": {"base": "Si", "second": "Al", "second_percent": 5, "third": "P", "third_percent": 13, "fourth": null, "fourth_percent": 0, "nitrogen": 0}, "nominal_atomic_percent": {"Al": 1.64, "O": 67.11, "P": 4.28, "Si": 26.97}, "method": "One cell of this glass, which learned potentials quenched from the melt and DFT then relaxed. One cell's values scatter about the glass's. Springs kept the hot anions from pairing. So fast a quench leaves more disorder than a real glass has, and the composition may really crystallise or unmix. VASP then calculated the cells in r²SCAN+rVV10 at one k-point, without spin. A cell counts as relaxed if no force is over 0.15 eV/Å. A learned potential proposes how the ions follow a strain or a field, and directions in which it slides are pinned. That can leave one cell's modulus a fifth too high. The moduli are Voigt's averages, an upper bound. Neighbours are counted within 1.32 times the cation's usual distance to its three nearest anions, and their means are over the cations. The mean bond length averages each kind of bond's median. The formation energy is from the elements' crystals and molecules, whose runs had their own cutoff and k-meshes, with no correction. The electrons' responses are plain r²SCAN's. The spectrum is of independent electrons on a finer mesh, with the empty bands raised by HSE06's shift. Tauc's line is fitted where α is 30,000 to 200,000 per cm, and no gap is given where it ends well below the cells' lowest transitions. The index is at 633 nm, from ε∞ in a finite field, with that spectrum's dispersion.", "check_against_measurements": {"summary": "Against measurements on dense films and bulk glasses of oxides and oxynitrides, this method's mean error, and its root-mean-square error in a change, were: density 1% low and 5% (45 cases); Young's modulus 18% low and 21% (29 cases); index 1% high and 3% (34 cases); dielectric constant κ 3% low and 37% (76 cases); Tauc gap 13% low and 23% (31 cases, and 1 with no value). Over amorphous materials of all sorts, they were 1% high and 2% for 50 bond lengths, and 1% high and 13% for 53 coordination numbers. No formation energy or thermal conductivity was compared.", "properties": {"density": {"bar": "met", "least_change_taken_as_resolved": "12%"}, "Young's modulus": {"bar": "missed, with an error in a change of 21% (23% among films), against a bar of 11% and 64% for predicting no change", "least_change_taken_as_resolved": "26%"}, "refractive index": {"bar": "missed, with an error in a change of 4.1% among films, against a bar of 3.5% and 19% for predicting no change", "least_change_taken_as_resolved": "7%"}, "dielectric constant κ": {"bar": "missed, with an error in a change of 37% (45% among films), against a bar of 15% and 90% for predicting no change", "least_change_taken_as_resolved": "45%"}, "Tauc gap": {"bar": "missed, with an error in a change of 23%, against a bar of 9% and 39% for predicting no change", "least_change_taken_as_resolved": "26%"}, "mean bond length": {"bar": "missed, with an error in a change of 2.7% among films, against a bar of 2% and 22% for predicting no change", "least_change_taken_as_resolved": "4%"}, "mean coordination number": {"bar": "missed, with an error in a change of 13% (15% among films), against a bar of 10% and 69% for predicting no change", "least_change_taken_as_resolved": "17%"}}}, "atoms_in_the_cell": {"Al": 1, "O": 68, "P": 5, "Si": 27}, "density_g_per_cm3": 2.184, "youngs_modulus_gpa": 52.232, "mean_coordination": 4.03, "mean_bond_length_angstrom": 1.612, "formation_energy_ev_per_atom": -2.831, "static_dielectric_constant": 3.844, "refractive_index": 1.456, "tauc_gap_ev": 7.578, "bulk_modulus_gpa": 37.494, "shear_modulus_gpa": 20.599, "electronic_dielectric_constant": 2.098, "hse06_gap_between_levels_at_gamma_ev": 6.417, "failures": [], "structure_from_the_learned_potential": {"cubic_cell_side_angstrom": 11.563, "positions_angstrom": {"Al": [[1.743, 10.628, 7.629]], "O": [[9.571, 6.189, 0.964], [10.426, 5.119, 8.438], [3.489, 6.637, 5.901], [10.863, 8.274, 9.527], [5.226, 10.164, 5.893], [4.345, 8.727, 10.481], [9.951, 2.253, 5.14], [0.855, 1.863, 5.017], [10.346, 8.447, 7.061], [7.0, 8.451, 7.302], [1.486, 4.607, 8.147], [3.251, 0.518, 4.752], [2.168, 4.945, 10.623], [11.528, 4.755, 0.562], [8.371, 4.661, 2.633], [3.038, 6.616, 8.508], [4.177, 4.539, 8.932], [4.439, 7.186, 1.057], [4.398, 8.468, 7.705], [6.047, 2.77, 8.193], [5.761, 4.634, 3.027], [1.824, 0.759, 7.38], [5.283, 2.837, 10.634], [2.819, 10.177, 8.877], [3.023, 2.715, 6.093], [0.119, 10.239, 8.036], [4.173, 6.406, 3.304], [2.138, 9.868, 6.009], [7.831, 2.094, 6.411], [1.831, 10.335, 3.457], [4.48, 0.745, 6.967], [4.306, 2.23, 1.36], [0.068, 9.336, 4.801], [8.187, 1.108, 8.788], [10.987, 6.882, 5.035], [1.767, 2.828, 0.688], [0.218, 3.313, 10.003], [5.756, 9.479, 1.053], [5.779, 0.887, 4.682], [11.012, 5.379, 2.856], [6.866, 11.453, 2.496], [6.727, 9.079, 3.566], [8.367, 0.428, 4.59], [7.362, 10.906, 7.069], [11.289, 2.854, 7.352], [7.391, 2.444, 3.455], [3.123, 9.517, 1.137], [0.368, 7.185, 1.317], [4.482, 10.495, 3.079], [8.302, 6.012, 7.369], [8.365, 5.716, 9.904], [5.621, 6.224, 7.285], [1.735, 5.679, 4.166], [5.54, 10.298, 8.705], [6.757, 3.188, 1.095], [4.601, 4.784, 0.819], [11.391, 4.353, 5.233], [2.579, 2.622, 3.281], [9.057, 8.859, 4.913], [9.641, 0.375, 6.748], [2.279, 8.122, 4.215], [2.524, 0.463, 1.747], [3.493, 2.171, 8.807], [6.731, 6.388, 1.504], [7.176, 7.0, 5.209], [9.348, 10.138, 8.708], [8.62, 7.298, 3.016], [8.492, 3.7, 8.349]], "P": [[8.944, 1.279, 5.713], [8.857, 5.219, 8.635], [1.613, 9.415, 4.666], [10.637, 9.2, 8.437], [11.073, 6.012, 1.392]], "Si": [[0.133, 5.622, 4.299], [7.029, 0.925, 3.709], [5.979, 10.074, 2.524], [7.033, 3.766, 2.593], [8.612, 11.337, 7.948], [11.378, 2.847, 5.735], [4.406, 8.663, 0.532], [6.131, 9.837, 7.251], [7.017, 6.911, 6.824], [5.227, 3.325, 0.599], [8.253, 6.135, 1.96], [3.022, 10.599, 2.316], [3.157, 1.611, 7.341], [4.781, 3.076, 9.16], [4.197, 9.434, 9.053], [10.481, 8.346, 5.453], [4.661, 0.087, 5.506], [2.461, 1.955, 4.75], [3.026, 6.634, 4.355], [1.068, 3.934, 11.276], [7.583, 2.42, 8.033], [0.05, 3.956, 8.512], [2.762, 2.069, 1.748], [5.129, 5.911, 1.945], [4.133, 6.917, 7.343], [7.835, 8.068, 4.17], [2.689, 5.163, 9.104]]}}, "structure_relaxed_by_dft": {"cubic_cell_side_angstrom": 11.553, "positions_angstrom": {"Al": [[1.724, 10.629, 7.626]], "O": [[9.572, 6.18, 0.966], [10.423, 5.109, 8.425], [3.509, 6.632, 5.892], [10.815, 8.226, 9.515], [5.208, 10.136, 5.888], [4.335, 8.717, 10.472], [9.958, 2.219, 5.125], [0.872, 1.874, 5.001], [10.338, 8.443, 7.052], [7.008, 8.442, 7.309], [1.49, 4.597, 8.123], [3.253, 0.522, 4.746], [2.184, 4.935, 10.597], [11.545, 4.794, 0.55], [8.367, 4.668, 2.652], [3.03, 6.623, 8.49], [4.181, 4.541, 8.891], [4.431, 7.176, 1.053], [4.416, 8.466, 7.703], [6.042, 2.762, 8.156], [5.755, 4.641, 3.036], [1.799, 0.771, 7.382], [5.301, 2.859, 10.607], [2.817, 10.174, 8.856], [3.035, 2.718, 6.098], [0.126, 10.196, 8.063], [4.155, 6.405, 3.295], [2.122, 9.883, 6.009], [7.841, 2.085, 6.391], [1.823, 10.324, 3.46], [4.457, 0.721, 6.978], [4.313, 2.21, 1.336], [0.068, 9.323, 4.797], [8.187, 1.108, 8.774], [10.959, 6.874, 5.03], [1.772, 2.84, 0.692], [0.22, 3.317, 9.996], [5.731, 9.476, 1.052], [5.785, 0.872, 4.704], [11.006, 5.366, 2.848], [6.843, 11.449, 2.49], [6.699, 9.069, 3.565], [8.365, 0.418, 4.571], [7.345, 10.894, 7.056], [11.276, 2.842, 7.345], [7.365, 2.447, 3.469], [3.103, 9.503, 1.141], [0.358, 7.206, 1.361], [4.463, 10.483, 3.087], [8.314, 6.013, 7.366], [8.362, 5.687, 9.893], [5.631, 6.218, 7.29], [1.725, 5.678, 4.187], [5.54, 10.296, 8.706], [6.759, 3.197, 1.103], [4.591, 4.769, 0.828], [11.361, 4.346, 5.231], [2.608, 2.637, 3.275], [9.04, 8.866, 4.908], [9.629, 0.35, 6.731], [2.281, 8.124, 4.24], [2.518, 0.47, 1.753], [3.492, 2.17, 8.808], [6.726, 6.378, 1.498], [7.174, 6.998, 5.205], [9.339, 10.119, 8.695], [8.61, 7.304, 3.009], [8.49, 3.702, 8.31]], "P": [[8.944, 1.26, 5.698], [8.859, 5.209, 8.621], [1.607, 9.414, 4.672], [10.619, 9.171, 8.438], [11.07, 6.021, 1.4]], "Si": [[0.12, 5.615, 4.301], [7.018, 0.922, 3.709], [5.96, 10.07, 2.523], [7.03, 3.769, 2.606], [8.598, 11.315, 7.939], [11.371, 2.838, 5.725], [4.388, 8.653, 0.531], [6.118, 9.815, 7.248], [7.026, 6.903, 6.823], [5.233, 3.317, 0.589], [8.251, 6.135, 1.956], [3.006, 10.594, 2.316], [3.144, 1.608, 7.343], [4.787, 3.077, 9.134], [4.194, 9.435, 9.051], [10.463, 8.343, 5.447], [4.653, 0.076, 5.512], [2.479, 1.967, 4.744], [3.018, 6.632, 4.357], [1.077, 3.941, 11.264], [7.583, 2.417, 8.01], [0.053, 3.947, 8.498], [2.769, 2.074, 1.744], [5.12, 5.905, 1.946], [4.145, 6.913, 7.338], [7.822, 8.072, 4.164], [2.694, 5.161, 9.077]]}}, "run_times": ["melt and quench on the learned potential PET-MAD-S 1.6 (with VASP's single points, to correct its pressure), 6 runs (100 to 101 atoms): 7,460 to 8,152 s each on 4 vCPUs (AMD EPYC).", "r²SCAN+rVV10 relaxation in VASP, 6 runs (100 to 101 atoms): 239 to 977 s each on 16 vCPUs (AMD EPYC, Intel Xeon).", "r²SCAN response to a field in VASP, 4 runs (100 to 101 atoms): 810 to 1,958 s each on 16 vCPUs (AMD EPYC, Intel Xeon).", "r²SCAN+rVV10 force constants in VASP, 4 runs (100 to 101 atoms): 656 to 1,078 s each on 16 vCPUs (AMD EPYC, Intel Xeon).", "r²SCAN+rVV10 elastic constants in VASP, 6 runs (100 to 101 atoms): 662 to 1,208 s each on 16 vCPUs (AMD EPYC, Intel Xeon).", "HSE06 levels in VASP, 4 runs (100 to 101 atoms): 146 to 202 s each on 16 vCPUs (AMD EPYC, Intel Xeon).", "r²SCAN optical spectrum in VASP, 4 runs (100 to 101 atoms): 492 to 904 s each on 16 vCPUs (AMD EPYC, Intel Xeon).", "r²SCAN response to a field in VASP (again, by damped steps, as the Born charges had missed their sum rule), 2 runs (100 to 101 atoms): 2,487 to 3,871 s each on 16 vCPUs (AMD EPYC)."]}